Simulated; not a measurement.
{"formula": "CsLi2AcSb2", "space_group": "P-3m1", "property": "band gap", "method": {"name": "HSE06, without phonons or spin–orbit coupling, but for the values that name the coupling", "program": "dft", "known_error": "In our tests on 150 semiconductors to which it gave 1 to 4 eV, HSE06 missed the measured gap by 0.3 eV on average, and was up to about 1 eV too narrow in ionic ones."}, "notes": ["The change that spin–orbit coupling makes to the gap is from HSE06 made self-consistent with it.", "In our tests on 16 gaps under 4 eV, HSE06 with the coupling was 0.2 eV narrower than measured on average, and it can be 1 eV narrower in an ionic crystal."], "values": {"band_gap_eV": 1.24, "gap_type": "indirect", "valence_top_at": "Γ", "conduction_bottom_at": "M", "least_direct_gap_eV": 1.56, "least_direct_gap_at": "Γ", "band_gap_with_spin_orbit_eV": 1.02, "least_direct_gap_with_spin_orbit_eV": 1.33}, "structure": {"cell": {"a": 4.835, "c": 9.88}, "sites": [["Cs", "1a", 0, 0, 0], ["Li", "2d", "1/3", "2/3", 0.2724], ["Ac", "1b", 0, 0, 0.5], ["Sb", "2d", "1/3", "2/3", 0.7026]], "relaxed_in": "r²SCAN+rVV10", "starting_structure": "a calculated one from the Alexandria database"}, "ground_state": {"method": "r²SCAN+rVV10", "program": "dft", "energy_above_hull_meV_per_atom": 0, "band_gap_eV": 1.06, "band_gap_with_spin_orbit_eV": 0.88, "magnetic_order": "none"}, "run_times": {"this_property": ["HSE06 single point with band energies (6 atoms, 108 k-points, bands at 4 k-points): 27 s on 16 vCPUs (Intel Xeon).", "HSE06 single point (6 atoms, 36 k-points): 20 s on 16 vCPUs (Intel Xeon).", "HSE06+SOC single point (6 atoms, 36 k-points): 15 min on 16 vCPUs (Intel Xeon).", "Together these used 4.2 vCPU-hours."]}}